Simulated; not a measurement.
{"formula": "RuIrZnGa", "space_group": "F-43m", "property": "orbital make-up of the electronic states", "method": {"name": "r²SCAN, with Löwdin's projections of the states", "program": "our DFT code", "known_error": "In our tests on 61 crystals, our DFT code and VASP agreed within 0.05 eV on a centre and 1 point on a share nine times in ten, but another choice of orbitals often changes a share by 10 to 60% of itself, and typically moves a centre by 0.1 eV, or by 0.3 for an early metal's d and 0.7 for a metal's p."}, "notes": ["Our DFT code projects the states on free atoms' orbitals, made orthogonal by Löwdin's method, and our own script averages over energy, so counts and shares are approximate.", "A shell's centre is the mean energy of the middle 80% of its filled states, over all its element's atoms, and its marks are the means around their 10% and 90% points. Its count includes its share of the bonds, so a formally empty shell has one too.", "In our tests against measurement (in arXiv:1505.05245 and arXiv:2007.11150), r²SCAN put the d states of Zn and Cd 1.6 to 3.2 eV too high.", "Energies are from the Fermi level, and states are counted down to −12 eV, or −17 for Zn 3d, Ga 4s and Ga 4p. A shell may have gaps between its marks, so its centre is a mean and needn't be a level. Weight in a distant band can pull a mark far out, and the centre too.", "Densities of states are of both spins, and are converged to about 5%, except beside narrow peaks and in dips. Those at the Fermi level are averaged over about 0.1 eV, so beside a steep edge they take in its tail.", "The rest of the states lies in shells that aren't named, such as most elements' outer s, or in no orbital, as between the atoms. Most metals' empty p shells aren't projected on, so their neighbours' counts and shares take in part of that weight.", "These states are calculated without spin–orbit coupling, which would split Ir 5d."], "caution": "The crystal's structure or ground state is in some doubt; see the notes after the results.", "values": {"filled_shells": {"Ru 4d": {"electrons_per_atom": 7.6, "centre_eV": -1.84, "lower_mark_eV": -5.1, "upper_mark_eV": -0.3}, "Ir 5d": {"electrons_per_atom": 8.2, "centre_eV": -2.58, "lower_mark_eV": -5.4, "upper_mark_eV": -0.6}, "Zn 3d": {"electrons_per_atom": 9.9, "centre_eV": -7.02, "lower_mark_eV": -7.3, "upper_mark_eV": -5.9}, "Ga 4s": {"electrons_per_atom": 1.2, "centre_eV": -7.44, "lower_mark_eV": -9.4, "upper_mark_eV": -3.5}, "Ga 4p": {"electrons_per_atom": 2.4, "centre_eV": -4.09, "lower_mark_eV": -7.4, "upper_mark_eV": -1.3}}, "states_at_the_fermi_level_per_eV_per_atom": 0.88, "mean_states_per_eV_per_atom_in_ranges_from_the_fermi_level": {"−1.5 to 0 eV": 1.12, "−0.3 to 0 eV": 1.15, "0 to 0.3 eV": 0.54, "0 to 1.5 eV": 0.27}, "shares_at_the_fermi_level_percent": {"Ru 4d": 54, "Ir 5d": 34, "Ga 4p": 5, "Zn 3d": 2, "Ga 4s": 1, "the rest": 5}, "states_at_the_fermi_level_per_eV_per_atom_of_its_element": {"Ru 4d": 1.92, "Ir 5d": 1.19, "Zn 3d": 0.054, "Ga 4s": 0.031, "Ga 4p": 0.16}}, "structure": {"cell": {"a": 6.002}, "sites": [["Ru", "4a", 0, 0, 0], ["Ir", "4b", 0.5, 0.5, 0.5], ["Zn", "4c", 0.25, 0.25, 0.25], ["Ga", "4d", 0.75, 0.75, 0.75]], "relaxed_in": "r²SCAN", "starting_structure": "a calculated one from the Alexandria database"}, "ground_state": {"method": "r²SCAN", "program": "our DFT code", "energy_above_hull_meV_per_atom": 73, "magnetic_order": "ferromagnetic", "kind_of_order_is_decided_in_this_method": false}, "notes_on_the_results": {"notes": ["Within 1.5 eV of the Fermi level the density of states, per eV and atom and averaged over about 0.1 eV, is highest (1.67) at −0.60 eV. It stays above half of that from −0.83 to +0.03 eV. Within 1.5 eV of the Fermi level it is lowest (0.15) at the upper end of that range.", "The remaining notes are on the crystal's structure and ground state.", "The magnetic order is undecided, since the lowest states are too close to rank with confidence. DFT often gives a metal weak moments that the real one lacks, so this one's may not be real.", "The moments vanish in a run with spin–orbit coupling, so the magnetic order that is given may exist only without it."]}, "run_times": {"this_property": ["Our DFT code, r²SCAN single point with density of states, 2 runs (4 atoms, 19×19×19 k-mesh for the density of states, spin-polarised): 50 s (10×10×10 k-mesh) and 2.0 min (16×16×16 k-mesh) on 4 vCPUs (AMD EPYC)."]}}